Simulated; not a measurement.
{"formula": "Hf5Mn4Ag", "space_group": "P4/mmm", "property": "magnetocrystalline anisotropy and orbital moments", "method": {"name": "r²SCAN with spin–orbit coupling, in the projected form, by second variation, summed by tetrahedra", "program": "dft", "known_error": "On 20 ferromagnetic metals in our tests, given their measured structures and orders, it had the measured easy direction for 16 and the anisotropy constant within a factor of two for 10, but another order can reverse its sign. r²SCAN has no unique form for spins that can tilt. On 60 random magnets with small cells, in the DFT code but with smearing, older PAW data and coarser k-meshes, the spin–orbit part in its multicollinear form, which we trust less, differed from the projected form's by a median of 21%, and had the other sign for 6. In the projected form, second variation came within 10% of self-consistent runs for 56 of the 58 of those that had both."}, "notes": ["The anisotropy field is 2K/M, the magnetic hardness is √(K/μ₀M²), and the bound on the energy product is for a coercivity as large as that field.", "With so heavy an element, second variation can be a third off a self-consistent result.", "The anisotropy is for 0 K, and includes the dipolar energy. We haven't tested the orbital moments against measurements.", "An element's sites are numbered as they come in the structure.", "The remaining notes are on the crystal's structure and ground state.", "r²SCAN can give a metal moments that are too large, or that the real one lacks, and can choose the wrong order.", "r²SCAN's large moments on Mn made several metals' volumes over 5% too large in our tests."], "caution": "The crystal's structure or ground state is in some doubt; see the notes after the results.", "values": {"anisotropy_constant_MJ_per_m3": 10.3, "anisotropy_energy_meV_per_magnetic_atom": 5.6, "easy_axis": "c", "direction_is_clear_of_the_k_point_error": true, "anisotropy_field_T": 76, "magnetic_hardness_parameter": 10.55, "bound_on_the_energy_product_kJ_per_m3": 23, "spin_magnetisation_T": 0.34, "orbital_moments_μB": {"spins along c": {"Hf1": -0.11, "Hf2": -0.047, "Hf3": -0.011, "Mn1": -0.079, "Mn2": -0.002}, "spins along a": {"Hf1": -0.049, "Hf2": -0.031, "Hf3": -0.011, "Mn1": -0.037, "Mn2": 0.005}}}, "structure": {"cell": {"a": 3.163, "c": 17.386}, "sites": [["Hf", "1a", 0, 0, 0], ["Hf", "2g", 0, 0, 0.2083], ["Hf", "2g", 0, 0, 0.3837], ["Mn", "2h", 0.5, 0.5, 0.1058], ["Mn", "2h", 0.5, 0.5, 0.2992], ["Ag", "1d", 0.5, 0.5, 0.5]], "relaxed_in": "r²SCAN", "starting_structure": "a calculated one from the Alexandria database"}, "ground_state": {"method": "r²SCAN", "program": "dft", "energy_above_hull_meV_per_atom": 126, "magnetic_order": "ferromagnetic", "kind_of_order_is_decided_in_this_method": false}, "notes_on_the_results": {"notes": ["Spin–orbit coupling is added to the collinear state by second variation. In r²SCAN the spin moments within atomic spheres are Hf1 −0.46, Hf2 −0.25, Hf3 −0.05, Mn1 3.44, Mn2 0.11 μB. The magnetic atoms are taken to be those of Mn1.", "The easy axis is c. Spins at right angles to it, along a, cost 5.58 meV per magnetic atom more, so K = 10.28 MJ/m³, to within about 0.24 from the k-points and how they are summed.", "In meV per magnetic atom, the energy along a less that along c is made of +5.65 from spin–orbit coupling in second variation with smearing, +0.01 from removing the smearing and −0.07 from the dipolar fields between the atoms (without a sample's shape). Half the change in each element's spin–orbit energy is Hf +5.24, Mn −0.32, Ag +0.06. That splits what two elements cause together equally between them, and would add up to the first part if second order were exact.", "Orbital moments are means over a site's atoms, projected on orthogonalised (Löwdin) atomic orbitals, in second variation, and positive where parallel to the atom's spin.", "The dipolar part is summed over the spin density of the run without spin–orbit coupling. It leaves out each atom's field on itself, taking an atom to be all the points that lie nearest to it.", "In its projected form, r²SCAN sees the spin density only along the direction that is being tested, so a tilt of the spins away from that direction has no exchange field.", "The finest k-mesh has 2,304 points. The directions' energies are summed on it by tetrahedra, which have no smearing but converge more slowly with the k-mesh. The density, the spin and orbital moments and the elements' shares have a Gaussian smearing of 0.1 eV. The PAW data and the cutoff, of 528 eV, are the defaults of the DFT code.", "The remaining notes are on the crystal's structure and ground state.", "The magnetic order is undecided, since the lowest states are too close to rank with confidence."]}, "run_times": {"this_property": ["r²SCAN single point (10 atoms, 288 k-points, spin-polarised): 2.2 min on 4 vCPUs (Intel Xeon).", "NumPy and SciPy, dipolar sum over the spin density: 11 s on 4 vCPUs (Intel Xeon).", "r²SCAN single point with force-theorem magnetic anisotropy, continued from the converged state (10 atoms, 288 k-points, 2,304-point k-mesh for the non-self-consistent bands, spin-polarised): 11 min on 4 vCPUs (Intel Xeon).", "Together these used 53 vCPU-minutes."]}}